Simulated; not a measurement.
{"subject": "Diffusion of one Ir adatom on one layer of pseudomorphic Pt on Ir(111)", "series": ["Adatoms on one layer of pseudomorphic Pt on Ir(111), in which the adatom changes", "Ir adatoms on Ir(111), with a pseudomorphic cap beneath them, in which the cap changes"], "substrate": "The cell has Ir₄₈Pt₁₆ and one adatom, in 10.84 × 10.84 Å at 60°, and is 22.1 Å high. It was cut from the fcc crystal (a = 3.834 Å in r²SCAN+rVV10), with close-packed rows along x, and its lowest 32 atoms are held. The added element's arrangement is a chosen model, begun on the sites that continue the metal's own stacking, and wasn't compared with others, such as mixed, clustered or misfitted ones. The clean slab was relaxed in each semilocal method, also from one random shake, which found nothing lower by over 0.02 eV. No other reconstruction was tried, whatever the real face does.", "method": {"r²SCAN+rVV10": "Plane-wave PAW in the DFT code, with a cutoff of 570 eV (the middle of a smooth one), 3 × 3 k-points centred on Γ, Gaussian smearing of 0.15 eV extrapolated to zero, and a dipole correction. Spin is collinear, with a free moment. Each site and saddle is converged to 0.03 eV/Å on DFT's own forces, and each saddle's DFT curvature along its path is negative or nearly zero, unless a doubt says otherwise. Forces had an SCF tolerance of 1e-6 eV an atom, which is looser than the default. Each energy had the default, and the program's search for lower electronic states.", "PBEsol": "Converged in the same way at its own lattice constant (-0.1%), with a cutoff of 420 eV. Its points began at r²SCAN+rVV10's, and it had no search of its own for other sites or paths.", "RPBE": "Converged in the same way at its own lattice constant (+1.4%), with a cutoff of 420 eV. Its points began at r²SCAN+rVV10's, and it had no search of its own for other sites or paths.", "search": "The learned potential PET-MAD-S v1.6.0, corrected to this case's 10 r²SCAN+rVV10 points, proposed the structures. From 6 unlike places it found 2 sites and traced 2 paths between sites, and 4 exchanges with one surface atom, of which DFT followed the lowest if it came within about 0.6 eV of the hops. Every energy here is DFT's, but which sites a saddle joins, and the stability of each point in other directions, rest on that corrected potential. An exchange that DFT didn't follow can still end far below the adatom's lowest site.", "left_out": "The energies have no zero-point or thermal part, and no spin–orbit coupling. The cell is neutral, and the surface has no defects but those named."}, "known_errors": ["No measurement on a strained, capped, alloyed or partly covered metal was compared. Against 87 measured barriers on flat faces, mostly of metals, r²SCAN+rVV10's median error is 26% (0.08 eV), more often too high than too low, which misses our mark of 20%. Between cases that share an adatom or a substrate and differ by over 0.1 eV, it has the right order in 169 of 186 pairs, with a mean error of 47% of the mean difference. The measurements have errors too, and those of different laboratories sometimes differ severalfold. On the 67 that all three have, the median errors are 25% in r²SCAN+rVV10, 26% in PBEsol and 19% in RPBE.", "Against 26 measured adsorption energies of metal atoms, nearly all on metals, r²SCAN+rVV10's median error is 26% (0.53 eV; always guessing the measured median gives 15%), and it binds too strongly in 21. That misses our mark of 10%.", "A harder search from other starts, begun on another potential, was made for 24 random cases of this sort. It changed none of 31 barriers by over 0.03 eV, and 2 more had a value in only one of the searches. Rearranged structures are only met by chance, and it met one over 0.1 eV below the usual search's lowest in 1 of those cases. In one its lowest site was 1.6 eV (20%) higher.", "In 15 random cases on flat metals, two more layers with a finer k-mesh and more vacuum changed barriers by a mean of 0.01 eV (2% of their mean size) and at most 0.03 eV, and adsorption energies by a mean of 0.04 eV (1% or less of their mean size) and at most 0.14 eV. In 1 case the larger cell gave no barrier. In one more the two cells' lowest sites were unlike structures, 2.8 eV apart.", "In 11 random cases on flat metals, a wider cell changed barriers by a mean of 0.01 eV (3% of their mean size) and at most 0.07 eV, and adsorption energies by a mean of 0.04 eV (1% of their mean size) and at most 0.11 eV. In one more the two cells' lowest sites were unlike structures, 1.1 eV apart."], "meanings": "An adsorption energy is from the clean slab and the free atom, and is negative where the atom binds. A barrier for hopping is the highest saddle on the lowest route that was found from the adatom's lowest site to a copy of it, less that site's energy. A structure counts as rearranged, and not as a site, if an atom of the slab has left its place, or if the adatom lies over 2 Å below where it would touch the slab from above (by covalent radii).", "energies_eV": {"barrier for hopping, in the easiest direction": {"r²SCAN+rVV10": 0.187, "PBEsol": 0.276, "RPBE": 0.242}, "adsorption energy": {"r²SCAN+rVV10": -4.318, "PBEsol": -5.069, "RPBE": -3.642}}, "agreement_between_methods": ["The barrier for hopping spans 0.089 eV among these 3 methods, or 38% of their mean size.", "The adsorption energy spans 1.427 eV among these 3 methods, or 33% of their mean size.", "They agree on the sign of each energy that more than one of them gives."], "rates_per_second": {"about": "At 25, 100, 250 and 400 °C, for crossing one copy of that saddle from the site that its barrier counts from, by transition-state theory with no tunnelling or recrossing. Every method takes r²SCAN+rVV10's prefactors, which treat the adatom alone, on a held slab, as a quantum harmonic oscillator. The prefactors haven't been checked against measurements, and an error of 0.1 eV in a barrier changes a rate 49-fold at 25 °C and 5.6-fold at 400 °C.", "hopping, in the easiest direction": {"prefactor": "1.8e12, 1.8e12, 1.8e12, 1.8e12 (from vibrations of 2.2, 2.2 and 4.7 THz at the site, and 2.9 and 4.5 THz across the saddle)", "r²SCAN+rVV10": "1.2e9, 5.3e9, 2.8e10, 7.1e10", "PBEsol": "3.8e7, 3.3e8, 3.9e9, 1.5e10", "RPBE": "1.4e8, 9.6e8, 8.3e9, 2.7e10", "fastest_over_slowest": "32, 16, 7.2, 4.6"}}, "routes_in_r²SCAN+rVV10": {"barrier for hopping, in the easiest direction": "Routes of this height span the whole plane. On the corrected potential one of them has 2 moves, of 1.6 and 1.6 Å, and advances by (-1.4, -2.4) Å."}, "sites_and_saddles_in_r²SCAN+rVV10": {"lowest site": {"place": "an fcc hollow (above no atom of the second layer)", "nearest_neighbours_A": "3 Pt at 2.51", "height_over_the_clean_slab's_outermost_atom_A": 1.95, "most_displaced_atom_of_the_slab": "Pt, by 0.05 Å", "adatom's_Bader_charge_e": 0.05, "adatom's_Hirshfeld_moment_muB": 1.11, "cell's_moment_muB": 1.14, "change_in_the_work_function_eV": -0.47, "atoms_around_the_adatom_A": "Ir 0.00 0.00 0.00; Pt 1.40 -0.81 -1.92; Pt -1.40 -0.81 -1.92; Pt 0.00 1.61 -1.92; Pt 0.00 -3.15 -1.95; Pt 2.72 1.57 -1.95; Pt -2.72 1.57 -1.95"}, "saddle of the hop": {"energy_over_the_lowest_site_eV": 0.187, "place": "a bridge", "nearest_neighbours_A": "2 Pt at 2.47, 1 Pt at 2.89", "height_over_the_clean_slab's_outermost_atom_A": 1.96, "most_displaced_atom_of_the_slab": "Pt, by 0.11 Å", "adatom's_Bader_charge_e": 0.09, "adatom's_Hirshfeld_moment_muB": 1.6, "cell's_moment_muB": 1.6, "change_in_the_work_function_eV": -0.48, "adatom's_rough_share_of_the_motion_along_the_path": 0.96, "atoms_around_the_adatom_A": "Ir 0.00 0.00 0.00; Pt -0.82 1.21 -1.99; Pt 0.64 -1.32 -1.99; Pt 1.90 1.10 -1.88; Pt -2.09 -1.21 -1.89; Pt 0.59 3.50 -1.96; Pt 3.33 -1.24 -1.96; Pt -3.51 1.13 -1.96; Pt -0.78 -3.60 -1.96"}, "other site 1": {"energy_over_the_lowest_site_eV": 0.103, "place": "an hcp hollow (above an atom of the second layer)", "nearest_neighbours_A": "3 Pt at 2.52", "height_over_the_clean_slab's_outermost_atom_A": 1.95, "most_displaced_atom_of_the_slab": "Pt, by 0.05 Å", "adatom's_Bader_charge_e": 0.07, "adatom's_Hirshfeld_moment_muB": 1.26, "cell's_moment_muB": 0.98, "change_in_the_work_function_eV": -0.46, "atoms_around_the_adatom_A": "Ir 0.00 0.00 0.00; Pt 0.00 -1.61 -1.94; Pt -1.40 0.81 -1.94; Pt 1.40 0.81 -1.94; Pt -2.72 -1.57 -1.95; Pt 0.00 3.15 -1.95; Pt 2.73 -1.57 -1.95"}}, "clean_surface": {"work_function_eV": {"r²SCAN+rVV10": 5.59, "PBEsol": 5.6, "RPBE": 5.33}, "top_layer's_d_band_centre_from_the_Fermi_level_eV": {"r²SCAN+rVV10": {"Pt": -2.83}}}, "free_atom": {"moment_muB": {"r²SCAN+rVV10": 3.0, "PBEsol": 3.0, "RPBE": 3.0}}, "notes_on_the_results": {"doubts": ["The methods give the adatom unlike spins at its lowest site, with 1.1 μB in r²SCAN+rVV10, 0.0 μB in PBEsol and 0.7 μB in RPBE."]}, "run_times": ["r²SCAN+rVV10 relaxation of a bulk metal in the DFT code (1 atoms): 12 s on 8 vCPUs (AMD EPYC).", "r²SCAN+rVV10 relaxation of a clean slab (64 atoms): 517 s on 16 vCPUs (AMD EPYC).", "search for sites and paths on the learned potential PET-MAD-S v1.6.0 (65 atoms): 336 s on 8 vCPUs (AMD EPYC).", "r²SCAN+rVV10 single points that steer the search in the DFT code, 2 runs (65 atoms): 321 to 363 s each on 16 vCPUs (AMD EPYC).", "search for sites and paths on the learned potential PET-MAD-S v1.6.0, corrected to the DFT points so far, 2 runs (65 atoms): 142 to 223 s each on 8 vCPUs (AMD EPYC).", "r²SCAN+rVV10 points that settle a minimum, and its search for lower states, in the DFT code, 2 runs (65 atoms): 1,629 to 2,009 s each on 16 vCPUs (AMD EPYC).", "r²SCAN+rVV10 points that settle a saddle, and its search for lower states, in the DFT code (65 atoms): 906 s on 16 vCPUs (AMD EPYC).", "r²SCAN+rVV10 single point of a clean slab, with the search for lower states, in the DFT code (64 atoms): 705 s on 16 vCPUs (AMD EPYC).", "r²SCAN+rVV10 states of a free atom in the DFT code (1 atoms): 242 s on 8 vCPUs (AMD EPYC).", "r²SCAN+rVV10 single points for the adatom's vibrations in the DFT code, 2 runs (65 atoms): 667 to 1,022 s each on 16 vCPUs (AMD EPYC).", "PBEsol relaxation of a bulk metal in the DFT code (1 atoms): 8 s on 8 vCPUs (AMD EPYC).", "PBEsol relaxation of a clean slab, 2 runs (64 atoms): 18 to 175 s each on 16 vCPUs (AMD EPYC).", "PBEsol single point of a clean slab, with the search for lower states, in the DFT code (64 atoms): 294 s on 16 vCPUs (AMD EPYC).", "PBEsol states of a free atom in the DFT code (1 atoms): 30 s on 8 vCPUs (AMD EPYC).", "PBEsol points that settle a minimum, and its search for lower states, in the DFT code, 2 runs (65 atoms): 435 to 504 s each on 16 vCPUs (AMD EPYC).", "PBEsol points that settle a saddle, and its search for lower states, in the DFT code (65 atoms): 473 s on 16 vCPUs (AMD EPYC).", "RPBE relaxation of a bulk metal in the DFT code (1 atoms): 9 s on 8 vCPUs (AMD EPYC).", "RPBE relaxation of a clean slab, 2 runs (64 atoms): 16 to 211 s each on 16 vCPUs (AMD EPYC).", "RPBE single point of a clean slab, with the search for lower states, in the DFT code (64 atoms): 205 s on 16 vCPUs (AMD EPYC).", "RPBE states of a free atom in the DFT code (1 atoms): 49 s on 8 vCPUs (AMD EPYC).", "RPBE points that settle a minimum, and its search for lower states, in the DFT code, 2 runs (65 atoms): 347 to 584 s each on 16 vCPUs (AMD EPYC, Intel Xeon).", "RPBE points that settle a saddle, and its search for lower states, in the DFT code (65 atoms): 468 s on 16 vCPUs (AMD EPYC)."]}